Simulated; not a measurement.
{"formula": "Zn4BeS5", "space_group": "I-4m2", "property": "elastic stiffness", "method": {"name": "r²SCAN, from the stresses under strains of about 1% with the atoms relaxed, at 0 K", "program": "dft", "known_error": "In our tests of r²SCAN on semiconductors and insulators without moments, the bulk modulus was typically 6% from the measured one (167 crystals), and the shear modulus 4%, mostly too high (57)."}, "notes": ["The constants are the independent ones, in Voigt's notation, with x along a and y in the plane of a and b.", "The first three moduli are a polycrystal's, as Hill's means of Reuss's and Voigt's bounds, and they give the sound speeds and the Debye temperature. The hydrostatic bulk modulus is a single crystal's, in the limit of zero pressure. The minimum conductivity is Cahill's estimate of what vibrations alone would carry in the same solid fully disordered, at high temperature, and isn't the crystal's.", "An elastically stable crystal can still have unstable vibrations.", "The remaining notes are on the crystal's structure and ground state.", "The gap in r²SCAN is typically 20 to 30% too narrow, by our tests."], "values": {"bulk_modulus_GPa": 82.0, "shear_modulus_GPa": 40.1, "young_modulus_GPa": 103, "poisson_ratio": 0.29, "elastically_stable": true, "elastic_constants_GPa": {"C11": 144, "C12": 35.3, "C13": 65.4, "C33": 119, "C44": 53.7, "C66": 25.7}, "density_g_per_cm3": 3.87, "hydrostatic_bulk_modulus_GPa": 82.0, "bulk_modulus_bounds_GPa": [82.0, 82.0], "shear_modulus_bounds_GPa": [37.5, 42.6], "universal_anisotropy_index": 0.68, "bulk_over_shear_modulus": 2.05, "young_moduli_along_x_y_z_GPa": [108, 108, 71.0], "linear_compressibilities_along_x_y_z_per_TPa": [4.21, 4.21, 3.79], "longitudinal_sound_speed_km_per_s": 5.91, "transverse_sound_speed_km_per_s": 3.22, "mean_sound_speed_km_per_s": 3.59, "debye_temperature_K": 404, "minimum_lattice_thermal_conductivity_W_per_m_K": 0.98}, "structure": {"cell": {"a": 3.726, "c": 26.625}, "sites": [["Zn", "4e", 0, 0, 0.1981], ["Zn", "4e", 0, 0, 0.4057], ["Be", "2a", 0, 0, 0], ["S", "2c", 0, 0.5, 0.25], ["S", "4f", 0, 0.5, 0.042], ["S", "4f", 0, 0.5, 0.6462]], "relaxed_in": "r²SCAN", "starting_structure": "a calculated one, made by putting other elements into a structure from the Materials Project or the Crystallography Open Database and relaxing it with the learned potential PET-OMat"}, "ground_state": {"method": "r²SCAN", "program": "dft", "energy_above_hull_meV_per_atom": 22, "magnetic_order": "none"}, "run_times": {"this_property": ["r²SCAN relaxation in a fixed cell for the elastic constants, 5 runs (10 atoms, 128 k-points): from 12 s (2 steps) to 52 s (5 steps) on 4 vCPUs (Intel Xeon 6975P-C), summing to 2.4 min."]}}